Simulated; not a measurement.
{"subject": "Diffusion of one Ag adatom on Al(111)", "series": ["Adatoms on Al(111), in which the adatom changes", "Ag adatoms on metals' close-packed faces, in which the substrate's metal changes"], "substrate": "The cell has Al₆₄ and one adatom, in 11.28 × 11.28 Å at 60°, and is 22.4 Å high. It was cut from the fcc crystal (a = 3.990 Å in r²SCAN+rVV10), with close-packed rows along x, and its lowest 32 atoms are held. The clean slab was relaxed in each semilocal method, also from one random shake, which found nothing lower by over 0.02 eV. No other reconstruction was tried, whatever the real face does.", "method": {"r²SCAN+rVV10": "Plane-wave PAW in the DFT code, with a cutoff of 450 eV (the middle of a smooth one), 3 × 3 k-points centred on Γ, Gaussian smearing of 0.15 eV extrapolated to zero, and a dipole correction. Sites and saddles were run without spin, unless a test of each found a lower magnetic state. Each site and saddle is converged to 0.03 eV/Å on DFT's own forces, and each saddle's DFT curvature along its path is negative or nearly zero, unless a doubt says otherwise. Forces had an SCF tolerance of 1e-6 eV an atom, which is looser than the default. Each energy had the default, and the program's search for lower electronic states.", "PBEsol": "Converged in the same way at its own lattice constant (+0.6%), with a cutoff of 420 eV. Its points began at r²SCAN+rVV10's, and it had no search of its own for other sites or paths.", "RPBE": "Converged in the same way at its own lattice constant (+1.9%), with a cutoff of 420 eV. Its points began at r²SCAN+rVV10's, and it had no search of its own for other sites or paths.", "search": "The learned potential PET-MAD-S v1.6.0 and then PET-OMAD-S v1.0.0, corrected to this case's 16 r²SCAN+rVV10 points, proposed the structures. From 6 unlike places it found 2 sites and traced 1 path between sites, and 4 exchanges with one surface atom, of which DFT followed the lowest if it came within about 0.6 eV of the hops. Every energy here is DFT's, but which sites a saddle joins, and the stability of each point in other directions, rest on that corrected potential. An exchange that DFT didn't follow can still end far below the adatom's lowest site.", "left_out": "The energies have no zero-point or thermal part, and no spin–orbit coupling. The cell is neutral, and the surface has no defects but those named."}, "known_errors": ["Against 87 measured barriers on flat faces, mostly of metals, r²SCAN+rVV10's median error is 26% (0.08 eV), more often too high than too low, which misses our mark of 20%. Between cases that share an adatom or a substrate and differ by over 0.1 eV, it has the right order in 169 of 186 pairs, with a mean error of 47% of the mean difference. The measurements have errors too, and those of different laboratories sometimes differ severalfold. On the 67 that all three have, the median errors are 25% in r²SCAN+rVV10, 26% in PBEsol and 19% in RPBE.", "Against 26 measured adsorption energies of metal atoms, nearly all on metals, r²SCAN+rVV10's median error is 26% (0.53 eV; always guessing the measured median gives 15%), and it binds too strongly in 21. That misses our mark of 10%.", "A harder search from other starts, begun on another potential, was made for 24 random cases of this sort. It changed none of 31 barriers by over 0.03 eV, and 2 more had a value in only one of the searches. Rearranged structures are only met by chance, and it met one over 0.1 eV below the usual search's lowest in 1 of those cases. In one its lowest site was 1.6 eV (20%) higher.", "In 15 random cases on flat metals, two more layers with a finer k-mesh and more vacuum changed barriers by a mean of 0.01 eV (2% of their mean size) and at most 0.03 eV, and adsorption energies by a mean of 0.04 eV (1% or less of their mean size) and at most 0.14 eV. In 1 case the larger cell gave no barrier. In one more the two cells' lowest sites were unlike structures, 2.8 eV apart.", "In 11 random cases on flat metals, a wider cell changed barriers by a mean of 0.01 eV (3% of their mean size) and at most 0.07 eV, and adsorption energies by a mean of 0.04 eV (1% of their mean size) and at most 0.11 eV. In one more the two cells' lowest sites were unlike structures, 1.1 eV apart."], "meanings": "An adsorption energy is from the clean slab and the free atom, and is negative where the atom binds. A barrier for hopping is the highest saddle on the lowest route that was found from the adatom's lowest site to a copy of it, less that site's energy. A structure counts as rearranged, and not as a site, if an atom of the slab has left its place, or if the adatom lies over 2 Å below where it would touch the slab from above (by covalent radii).", "energies_eV": {"barrier for hopping, in the easiest direction": {"r²SCAN+rVV10": 0.076, "PBEsol": 0.067, "RPBE": 0.075}, "adsorption energy": {"r²SCAN+rVV10": -2.394, "PBEsol": -2.504, "RPBE": -1.758}}, "agreement_between_methods": ["The barrier for hopping spans 0.009 eV among these 3 methods, or 12% of their mean size.", "The adsorption energy spans 0.746 eV among these 3 methods, or 34% of their mean size.", "They agree on the sign of each energy that more than one of them gives."], "rates_per_second": {"about": "At 25, 100, 250 and 400 °C, for crossing one copy of that saddle from the site that its barrier counts from, by transition-state theory with no tunnelling or recrossing. Every method takes r²SCAN+rVV10's prefactors, which treat the adatom alone, on a held slab, as a quantum harmonic oscillator. The prefactors haven't been checked against measurements, and an error of 0.1 eV in a barrier changes a rate 49-fold at 25 °C and 5.6-fold at 400 °C.", "hopping, in the easiest direction": {"prefactor": "1.4e12, 1.4e12, 1.4e12, 1.4e12 (from vibrations of 1.9, 1.9 and 3.5 THz at the site, and 2.6 and 3.5 THz across the saddle)", "note": "The barrier is under 3 kT from 25 °C in r²SCAN+rVV10, PBEsol and RPBE. The motion is then no longer by separate hops, and the rate is only a scale.", "r²SCAN+rVV10": "7.3e10, 1.3e11, 2.6e11, 3.8e11", "PBEsol": "1.0e11, 1.7e11, 3.2e11, 4.4e11", "RPBE": "7.6e10, 1.4e11, 2.7e11, 3.9e11", "fastest_over_slowest": "1.4, 1.3, 1.2, 1.2"}}, "routes_in_r²SCAN+rVV10": {"barrier for hopping, in the easiest direction": "Routes of this height span the whole plane. On the corrected potential one of them has 2 moves, of 1.6 and 1.6 Å, and advances by (-1.4, 2.4) Å."}, "sites_and_saddles_in_r²SCAN+rVV10": {"lowest site": {"place": "an fcc hollow (above no atom of the second layer)", "nearest_neighbours_A": "3 Al at 2.58", "height_over_the_clean_slab's_outermost_atom_A": 1.96, "most_displaced_atom_of_the_slab": "Al, by 0.09 Å", "adatom's_Hirshfeld_moment_muB": 0.0, "change_in_the_work_function_eV": -0.14, "atoms_around_the_adatom_A": "Ag 0.00 0.00 0.00; Al -1.48 -0.86 -1.93; Al 0.00 1.71 -1.93; Al 1.49 -0.86 -1.93; Al -2.83 1.63 -1.94; Al 0.00 -3.27 -1.94; Al 2.83 1.63 -1.94"}, "saddle of the hop": {"energy_over_the_lowest_site_eV": 0.076, "place": "a bridge", "nearest_neighbours_A": "2 Al at 2.51, 1 Al at 2.97", "height_over_the_clean_slab's_outermost_atom_A": 1.93, "most_displaced_atom_of_the_slab": "Al, by 0.15 Å", "adatom's_Hirshfeld_moment_muB": 0.0, "change_in_the_work_function_eV": -0.12, "adatom's_rough_share_of_the_motion_along_the_path": 0.95, "atoms_around_the_adatom_A": "Ag 0.00 0.00 0.00; Al 0.80 1.33 -1.97; Al -0.75 -1.36 -1.97; Al -2.04 1.18 -1.81; Al 2.11 -1.21 -1.82; Al -0.68 3.69 -1.93; Al -3.54 -1.25 -1.93; Al 0.74 -3.71 -1.92; Al 3.58 1.22 -1.92; Al -0.68 0.39 -4.19"}, "other site 1": {"energy_over_the_lowest_site_eV": 0.018, "place": "an hcp hollow (above an atom of the second layer)", "nearest_neighbours_A": "3 Al at 2.58", "height_over_the_clean_slab's_outermost_atom_A": 1.97, "most_displaced_atom_of_the_slab": "Al, by 0.08 Å", "adatom's_Hirshfeld_moment_muB": 0.0, "change_in_the_work_function_eV": -0.12, "atoms_around_the_adatom_A": "Ag 0.00 0.00 0.00; Al -1.47 0.85 -1.94; Al 0.00 -1.70 -1.94; Al 1.47 0.85 -1.94; Al -2.83 -1.64 -1.96; Al 0.00 3.27 -1.96; Al 2.84 -1.64 -1.96"}}, "clean_surface": {"work_function_eV": {"r²SCAN+rVV10": 4.14, "PBEsol": 4.09, "RPBE": 3.94}}, "free_atom": {"moment_muB": {"r²SCAN+rVV10": 1.0, "PBEsol": 1.0, "RPBE": 1.0}}, "run_times": ["r²SCAN+rVV10 relaxation of a bulk metal in the DFT code (1 atoms): 7 s on 8 vCPUs (AMD EPYC).", "r²SCAN+rVV10 relaxation of a clean slab (64 atoms): 74 s on 16 vCPUs (AMD EPYC).", "search for sites and paths on the learned potential PET-MAD-S v1.6.0 (65 atoms): 161 s on 8 vCPUs (Intel Xeon).", "r²SCAN+rVV10 single points that steer the search in the DFT code, 3 runs (65 atoms): 81 to 134 s each on 16 vCPUs (AMD EPYC 9755, Intel Xeon).", "search for sites and paths on the learned potential PET-OMAD-S v1.0.0, corrected to the DFT points so far, 2 runs (65 atoms): 162 to 216 s each on 8 vCPUs (AMD EPYC).", "r²SCAN+rVV10 points that settle a minimum, and its search for lower states, in the DFT code, 2 runs (65 atoms): 151 to 164 s each on 16 vCPUs (AMD EPYC, Intel Xeon 6975P-C).", "r²SCAN+rVV10 points that settle a saddle, and its search for lower states, in the DFT code (65 atoms): 179 s on 16 vCPUs (AMD EPYC 9755).", "r²SCAN+rVV10 single point of a clean slab, with the search for lower states, in the DFT code (64 atoms): 85 s on 16 vCPUs (AMD EPYC).", "r²SCAN+rVV10 states of a free atom in the DFT code (1 atoms): 28 s on 8 vCPUs (AMD EPYC).", "r²SCAN+rVV10 single points for the adatom's vibrations in the DFT code, 2 runs (65 atoms): 60 to 157 s each on 16 vCPUs (AMD EPYC, Intel Xeon).", "PBEsol relaxation of a bulk metal in the DFT code (1 atoms): 5 s on 8 vCPUs (AMD EPYC).", "PBEsol relaxation of a clean slab, 2 runs (64 atoms): 7 to 40 s each on 16 vCPUs (AMD EPYC).", "PBEsol single point of a clean slab, with the search for lower states, in the DFT code (64 atoms): 60 s on 16 vCPUs (AMD EPYC).", "PBEsol states of a free atom in the DFT code (1 atoms): 9 s on 8 vCPUs (AMD EPYC).", "PBEsol points that settle a minimum, and its search for lower states, in the DFT code, 2 runs (65 atoms): 122 to 129 s each on 16 vCPUs (Intel Xeon).", "PBEsol points that settle a saddle, and its search for lower states, in the DFT code (65 atoms): 138 s on 16 vCPUs (Intel Xeon).", "RPBE relaxation of a bulk metal in the DFT code (1 atoms): 6 s on 8 vCPUs (AMD EPYC).", "RPBE relaxation of a clean slab, 2 runs (64 atoms): 7 to 44 s each on 16 vCPUs (AMD EPYC).", "RPBE single point of a clean slab, with the search for lower states, in the DFT code (64 atoms): 57 s on 16 vCPUs (AMD EPYC).", "RPBE states of a free atom in the DFT code (1 atoms): 10 s on 8 vCPUs (AMD EPYC).", "RPBE points that settle a minimum, and its search for lower states, in the DFT code, 2 runs (65 atoms): 77 to 125 s each on 16 vCPUs (Intel Xeon).", "RPBE points that settle a saddle, and its search for lower states, in the DFT code (65 atoms): 182 s on 16 vCPUs (Intel Xeon)."]}